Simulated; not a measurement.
{"formula": "C15H10ClN3O5", "space_group": "P-1", "property": "spin–orbit splittings at the band edges", "method": {"name": "r²SCAN with spin–orbit coupling", "program": "dft", "known_error": "In our tests on 11 semiconductors with no atom heavier than tellurium, r²SCAN's split-off energies were typically 5% under the measured ones (in Carrier and Wei, arXiv:cond-mat/0403409), while its gaps are usually too narrow, and its spin splittings have had only one test against measurement (Sakano et al., arXiv:1205.3005)."}, "notes": ["The bands, and so the gap, were made self-consistent with spin–orbit coupling, with no atom moved.", "The crystal has an inversion, which with time reversal keeps every level twofold, so no band's spins are split.", "Coordinates of k are in the reciprocal axes of the conventional cell."], "caution": "The crystal's structure or ground state is in some doubt; see the notes after the results.", "structure": {"cell": {"a": 4.885, "b": 9.853, "c": 14.453, "alpha": 99.6, "beta": 89.46, "gamma": 87.29}, "sites": [["C", "2i", 0.0407, 0.1867, 0.2031], ["C", "2i", 0.0852, 0.4639, 0.6353], ["C", "2i", 0.0606, 0.1523, 0.291], ["C", "2i", 0.0501, 0.6941, 0.2618], ["C", "2i", 0.1063, 0.9427, 0.679], ["C", "2i", 0.0743, 0.6413, 0.3445], ["C", "2i", 0.1379, 0.3594, 0.805], ["C", "2i", 0.1656, 0.3068, 0.8929], ["C", "2i", 0.1636, 0.8767, 0.8552], ["C", "2i", 0.1943, 0.1213, 0.4331], ["C", "2i", 0.2188, 0.8402, 0.9484], ["C", "2i", 0.2732, 0.5178, 0.7008], ["C", "2i", 0.2973, 0.4658, 0.7844], ["C", "2i", 0.3041, 0.0071, 0.7354], ["C", "2i", 0.3324, 0.9711, 0.8242], ["H", "2i", 0.0634, 0.5036, 0.5704], ["H", "2i", 0.1703, 0.2623, 0.1816], ["H", "2i", 0.1954, 0.1918, 0.0294], ["H", "2i", 0.1701, 0.1861, 0.5015], ["H", "2i", 0.1748, 0.7764, 0.2479], ["H", "2i", 0.3648, 0.31, 0.9266], ["H", "2i", 0.3979, 0.601, 0.6876], ["H", "2i", 0.371, 0.0484, 0.4314], ["H", "2i", 0.4317, 0.0814, 0.7114], ["H", "2i", 0.4842, 0.0185, 0.8717], ["O", "2i", 0.0484, 0.9547, 0.5889], ["O", "2i", 0.2258, 0.2054, 0.3623], ["O", "2i", 0.2923, 0.6532, 0.4867], ["O", "2i", 0.4167, 0.7893, 0.3928], ["O", "2i", 0.4465, 0.8483, 0.984], ["N", "2i", 0.0022, 0.7928, 0.9921], ["N", "2i", 0.0438, 0.7429, 0.0727], ["N", "2i", 0.2741, 0.6985, 0.4128], ["Cl", "2i", 0.5198, 0.5405, 0.8678]], "relaxed_in": "r²SCAN+rVV10", "starting_structure": "a measured one from the Crystallography Open Database"}, "values": {"r²SCAN_gap_without_the_coupling_eV": 1.25, "r²SCAN_gap_with_the_coupling_eV": 1.25, "valence_top_at": "near k = (0.5, 0.04, 0.5)", "conduction_bottom_at": "zone-boundary point k = (0.5, 0.5, 0)", "valence_spin_splitting_meV": 0, "valence_spin_splitting_coefficient_α_eV_Å": 0, "conduction_spin_splitting_meV": 0, "conduction_spin_splitting_coefficient_α_eV_Å": 0}, "ground_state": {"method": "r²SCAN+rVV10", "program": "dft", "energy_above_hull_meV_per_atom": 408, "magnetic_order": "none"}, "notes_on_the_results": {"notes": ["Without the coupling, neither edge is a threefold level that lies clear of the other bands, so no split-off energy is given.", "The remaining notes are on the crystal's structure and ground state.", "Its volume ends 7% smaller than in the measured structure from which it began. The calculation leaves out thermal and zero-point expansion.", "In our tests on crystals of molecules, so narrow a gap in r²SCAN+rVV10 was typically 25 to 40% narrower than HSE06's, which may itself be too narrow."]}, "run_times": {"this_property": ["r²SCAN single point, 2 runs (68 atoms): 9 s (16 k-points) and 24 s (60 k-points) on 16 vCPUs (AMD EPYC).", "r²SCAN single point with band energies, 2 runs (68 atoms, 16 k-points): 14 s (bands at 14 k-points) and 30 s (bands at 54 k-points) on 16 vCPUs (AMD EPYC).", "r²SCAN+SOC single point with band energies (68 atoms, 16 k-points, with a search for the band edges over many further k-points): 30 s on 16 vCPUs (AMD EPYC).", "Together these used 29 vCPU-minutes."]}}